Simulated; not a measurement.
{"formula": "Er2Ni12As7", "space_group": "P-6", "property": "electric field gradients and quadrupole couplings", "method": {"name": "r²SCAN", "program": "our DFT code", "known_error": "In our tests on 74 crystals, 83 quadrupole couplings of various elements lay typically 10% from the measured ones, and within 25% four times in five, though small ones can be far off."}, "notes": ["The gradients are for atoms at rest. Vzz is the tensor's principal value of largest size. A coupling is the size of eQVzz/h, for the isotope's tabulated quadrupole moment Q (Stone, IAEA, INDC(NDS)-0833, 2021). A site's number counts its element's sites in the structure's order.", "The gradient at Ni1, Ni2, Ni3 and Ni4 is less sure than the known error says. In our repeats of gradients over 0.3 × 10²¹ V/m² that passed our other checks, our DFT code's and VASP's sizes differed by over a quarter at 17 of 48 sites of Ni and 12 of 44 of Ir, against 4% of all others.", "In our tests on five metals of lanthanides with 4f in the core, each relaxed in both codes, our DFT code's and VASP's gradients at atoms other than the lanthanide and Pt differed by up to a quarter, and small ones and their asymmetries by more.", "Any hyperfine field from the 4f moments of Er is left out.", "The remaining notes are on the crystal's structure and ground state.", "Er is calculated as trivalent, with its 4f electrons held in the core, so their moment and levels are left out. Its PAW file is pslibrary's, regenerated with an added f projector that was set by agreement with VASP."], "caution": "Some of these results are doubtful; see the notes after them.", "structure": {"cell": {"a": 9.275, "c": 3.786}, "sites": [["Er", "1a", 0, 0, 0], ["Er", "1d", "1/3", "2/3", 0.5], ["Ni", "3j", 0.104, 0.3918, 0], ["Ni", "3j", 0.3871, 0.2055, 0], ["Ni", "3k", 0.044, 0.7603, 0.5], ["Ni", "3k", 0.5511, 0.1221, 0.5], ["As", "1e", "2/3", "1/3", 0], ["As", "3j", 0.0723, 0.6224, 0], ["As", "3k", 0.2592, 0.0358, 0.5]], "relaxed_in": "r²SCAN", "starting_structure": "a measured one from the Crystallography Open Database"}, "values": {"sites": {"Er1": {"Vzz_1e21_V_per_m2": null}, "Er2": {"Vzz_1e21_V_per_m2": null}, "Ni1": {"Vzz_1e21_V_per_m2": 2.75, "asymmetry": 0.37, "isotope": "61Ni", "quadrupole_coupling_size_MHz": 10.8, "highest_NQR_line_MHz": 5.5}, "Ni2": {"Vzz_1e21_V_per_m2": 1.88, "asymmetry": 0.21, "isotope": "61Ni", "quadrupole_coupling_size_MHz": 7.37, "highest_NQR_line_MHz": 3.71}, "Ni3": {"Vzz_1e21_V_per_m2": 1.87, "asymmetry": 0.84, "isotope": "61Ni", "quadrupole_coupling_size_MHz": 7.31, "highest_NQR_line_MHz": 4.06}, "Ni4": {"Vzz_1e21_V_per_m2": 1.07, "asymmetry": 0.6, "isotope": "61Ni", "quadrupole_coupling_size_MHz": 4.2, "highest_NQR_line_MHz": 2.23}, "As1": {"Vzz_1e21_V_per_m2": 7.33, "asymmetry": 0.0, "Vzz_axis": "along c", "isotope": "75As", "quadrupole_coupling_size_MHz": 55.1, "highest_NQR_line_MHz": 27.5}, "As2": {"Vzz_1e21_V_per_m2": -5.06, "asymmetry": 0.73, "Vzz_axis": "at right angles to c", "isotope": "75As", "quadrupole_coupling_size_MHz": 38.1, "highest_NQR_line_MHz": 20.7}, "As3": {"Vzz_1e21_V_per_m2": -2.55, "asymmetry": 0.53, "Vzz_axis": "along c", "isotope": "75As", "quadrupole_coupling_size_MHz": 19.2, "highest_NQR_line_MHz": 10.0}}}, "ground_state": {"method": "r²SCAN", "program": "our DFT code", "energy_above_hull_meV_per_atom": 0, "magnetic_order_without_4f_moments": "none"}, "notes_on_the_results": {"notes": ["In 10²¹ V/m², Vzz comes out as −0.68 (asymmetry 0.00) at Er1 and −2.47 (asymmetry 0.00) at Er2. That isn't given as a value, since the 4f electrons are frozen as a round shell, which leaves out their own gradient.", "By Löwdin's projections, As1's p orbital along the axis of Vzz holds 1.28 electrons, and the two across it 1.28 each on average; As2's p orbital along the axis of Vzz holds 1.33 electrons, and the two across it 1.30 each on average; As3's p orbital along the axis of Vzz holds 1.34 electrons, and the two across it 1.31 each on average. These counts move charge from anions to cations, so they compare only between sites with like neighbours, and to about 0.03 electron. In our tests an imbalance of under 0.2 electron followed the gradient poorly.", "At Ni1, Ni2, Ni3 and Ni4, a coarser mesh of k-points may change the gradient by up to a quarter, or by 0.04 × 10²¹ V/m² where it is small.", "Where the asymmetry is near 1, Vzz's sign and axis say little."]}, "run_times": {"this_property": ["Our DFT code, r²SCAN single point with electric field gradients, 2 runs (21 atoms): 44 s (351 k-points) and 89 s (833 k-points) on 16 vCPUs (AMD EPYC).", "Our DFT code, r²SCAN single point (21 atoms, 351 k-points): 57 s on 16 vCPUs (AMD EPYC).", "Together these used 51 vCPU-minutes."]}}